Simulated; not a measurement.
{"formula": "U2Ir2Sn", "space_group": "P4/mbm", "property": "a calculation that gave no result", "of": {"calculation": "a slab", "settings": {"faces": 3, "most_electrons": 2100, "hybrid_electrons": 1200, "states": true, "thickness": 12, "hybrid": false}, "face": "(1 1 0)", "cut": "2 of 2"}, "method": {"name": "a slab, for the crystal as relaxed in r²SCAN", "program": "dft"}, "notes": ["The remaining notes are on the crystal's structure and ground state.", "A partly filled 5f shell has several states in r²SCAN, and a calculation can end in one that is up to 0.1 eV per atom above the lowest, with another gap and another ranking of the magnetic orders. In our tests, r²SCAN's volumes for metals with moments on uranium ran from 4% too small to 7% too large.", "DFT can miss strong correlation in the 5f bands of uranium, so the real states at the Fermi level may be quite different.", "r²SCAN can give a metal moments that are too large, or that the real one lacks, and can choose the wrong order."], "caution": "The crystal's structure or ground state is in some doubt; see the notes after the results.", "structure": {"cell": {"a": 7.654, "c": 3.615}, "sites": [["U", "4g", 0.1697, 0.6697, 0], ["Ir", "4h", 0.3649, 0.8649, 0.5], ["Sn", "2b", 0, 0, 0.5]], "relaxed_in": "r²SCAN", "starting_structure": "a calculated one from the Materials Project"}, "ground_state": {"method": "r²SCAN", "program": "dft", "energy_above_hull_meV_per_atom": 21, "magnetic_order": "antiferromagnetic"}, "notes_on_the_results": {"notes": ["The slab of (1 1 0) gave no values. A run needed more time or memory than it was given.", "The remaining notes are on the crystal's structure and ground state.", "The ground state's moments on uranium are the spins alone, without the orbital moments that spin–orbit coupling brings. The real moments on uranium, and their order, may be quite different, and in many such metals they vanish.", "In its magnetic order, a distortion shifts atoms by up to 0.01 Å, which is averaged out in the structure that is given."]}, "run_times": {"this_calculation": ["The learned potential PET-OMat, first guess at the structure, which DFT may not use (20 atoms): 12 s on 4 vCPUs (AMD EPYC).", "The learned potential PET-OMat, screening and relaxations of candidate slabs, 3 runs (at most 96 atoms): from 76 s (1 face) to 2.8 min (7 faces) on 16 vCPUs, summing to 5.8 min.", "r²SCAN relaxation in a fixed cell, 4 runs (spin-polarised, cell with vacuum): from 5.5 min (40 atoms, 25 k-points, 5 steps) to 20 min (80 atoms, 9 k-points, 9 steps) on 16 vCPUs, summing to 46 min.", "r²SCAN single point, 7 runs (spin-polarised): from 6.0 min (20 atoms, 625 k-points) to 14 min (40 atoms, 288 k-points) on 16 vCPUs, summing to 74 min.", "r²SCAN relaxation in a fixed cell, with its SCF unconverged, 2 runs (40 atoms, 20 k-points, spin-polarised, cell with vacuum): 31 to 38 min each on 16 vCPUs (AMD EPYC).", "r²SCAN relaxation in a fixed cell, unfinished, 2 runs (40 atoms, 20 k-points, spin-polarised, cell with vacuum): 7.5 h each on 32 vCPUs.", "Together these used 532 vCPU-hours."]}}